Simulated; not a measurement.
{"formula": "HfFeIrAl", "space_group": "F-43m", "property": "spin–orbit splittings at the band edges", "method": {"name": "r²SCAN with spin–orbit coupling", "program": "dft", "known_error": "In our tests on 11 semiconductors with no atom heavier than tellurium, r²SCAN's split-off energies were typically 5% under the measured ones (in Carrier and Wei, arXiv:cond-mat/0403409), while its gaps are usually too narrow, and its spin splittings have had only one test against measurement (Sakano et al., arXiv:1205.3005)."}, "notes": ["The bands, and so the gap, were made self-consistent with spin–orbit coupling, with no atom moved.", "Coordinates of k are in the reciprocal axes of the conventional cell.", "The remaining notes are on the crystal's structure and ground state.", "r²SCAN puts the magnetic metals Cr, Fe and Co too low in energy beside many of their compounds, so one that has been made can seem unstable, most of all where that element is among its competing phases.", "In an intermetallic compound, boride, carbide or silicide of a transition metal, the gap in r²SCAN can be too wide as well as too narrow."], "caution": "Some of these results are doubtful; see the notes after them.", "values": {"r²SCAN_gap_without_the_coupling_eV": 0.51, "r²SCAN_gap_with_the_coupling_eV": 0.45, "valence_top_at": "near k = (0.01, 0.01, 0.01)", "conduction_bottom_at": "X", "valence_split_off_energy_eV": 0.19, "valence_spin_splitting_meV": 15, "conduction_spin_splitting_meV": 0, "conduction_spin_splitting_coefficient_α_eV_Å": 0.24}, "structure": {"cell": {"a": 6.146}, "sites": [["Hf", "4a", 0, 0, 0], ["Fe", "4c", 0.25, 0.25, 0.25], ["Ir", "4d", 0.75, 0.75, 0.75], ["Al", "4b", 0.5, 0.5, 0.5]], "relaxed_in": "r²SCAN", "starting_structure": "a calculated one from the Open Quantum Materials Database"}, "ground_state": {"method": "r²SCAN", "program": "dft", "energy_above_hull_meV_per_atom": 50, "magnetic_order": "none"}, "notes_on_the_results": {"notes": ["r²SCAN's gap with the coupling, 0.45 eV, is well under HSE06's with spin–orbit coupling, 1.40, which can make the spin splittings many times too large.", "Without the coupling, the valence edge at Γ is a threefold level. With it, the edge there is fourfold, counting spins, and a twofold level lies 190 meV lower, which is the split-off energy.", "Without the coupling, the conduction edge isn't a threefold level that lies clear of the other bands, so it gets no split-off energy.", "Spins at the valence edge: the band's two branches lie 15 meV apart. The edge lies 0.025 Å⁻¹ from Γ, where time reversal makes them meet, and 6.4 meV higher than the band there. At Γ the level is fourfold, or nearly, so no one linear coefficient describes it. In the directions that were tried, a step of 0.004 Å⁻¹ parts the two levels nearest the gap as an α of up to 0.22 eV Å would, which doesn't count.", "Spins at the conduction edge: the band's two branches lie within 1 meV of each other. Near X they part by 2αk, with a linear coefficient α of 0.24 eV Å across [1 0 0] and next to nothing along it. The spins turn the opposite way to k as k goes round the point, in Dresselhaus's pattern. Their component along any one axis makes up at most 50% of their squared length, with each direction of k weighted by its splitting squared. The points that are equivalent to it, or nearly, have other axes, and over them all the share is 33%. Rashba's pattern makes up 0% of the spins' squared length, with the same weights."]}, "run_times": {"this_property": ["r²SCAN+SOC single point with band energies (4 atoms, 6×6×6 k-mesh, with a search for the band edges over many further k-points): 11 s on 4 vCPUs (AMD EPYC)."]}}